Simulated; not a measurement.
{"material": "amorphous SiO₂/largely crystalline HfO₂ with an oxide layer of 75% Dy and 25% B", "family": "dipole layers between amorphous silica and largely crystalline hafnia", "design": {"dopant": "Dy", "codopant": "B", "share": 25}, "added_cations_1e14_per_cm2": {"B": 1.81, "Dy": 5.44}, "method": "Learned potentials made this structure. NEP89 quenched the two films, and PET-MAD relaxed them, and then, with every mass set to 25 u, melted the middle of the stack at 5000 K, held it at 3200 K for 4.5 ps, cooled it to 1400 K in 9 ps and then to 100 K, and relaxed it. r²SCAN in our DFT code at 500 eV (PAW, Γ point, dipole correction) then relaxed it for up to 12 steps, towards 0.12 eV/Å. Atoms tagged 0 stayed where the potentials put them, and those tagged 2 moved as one body. The undoped stacks' and crystalline oxides' values were calculated beforehand in our DFT code, with the same PAW files. A threshold shift is the vacuum step of a blank, which is the same stack with a layer of HfO₂, less this stack's. The learned potential is poor for open 4f shells, so it melted Y in place of Dy, and only the DFT relaxation tells the two apart. There Dy is trivalent, with its 4f electrons held in the core, so their levels are left out of the gap.", "check_against_measurements": "This method missed its check: for six elements, differences between mean shifts were 0.32 V off, where 0.25 was allowed and predicting no change gives 0.44. That supports a large change's direction, and not its size. The other quantities are unchecked. No measured shift was compared for B. Measured with Dy alone, in other stacks: about −0.25 V from a 1 nm cap, of which an unknown share reached the interface (Van Elshocht et al., Journal of Vacuum Science and Technology B 27, 209, 2009).", "limits": "There is no silicon channel, gate metal or fixed charge, and the layer was put at the interface by hand. The potentials have no explicit long-range electrostatics. PET-MAD's energies favour large dipoles more than r²SCAN's do, so it probably exaggerates differences between layers. The slab's free faces can set its gap. The melt's height is fixed by an assumed volume for each oxide, which the added thickness mostly repeats.", "note": "This is one small glass. Its step scatters from glass to glass by 0.6 to 1.2 V, depending on the layer, so only the mean of many is a prediction. A state's shares are as our DFT code divides it among the atoms, and another division would give other shares.", "caution": "Some of these results are doubtful; see the notes after them.", "zero_of_the_shifts": "The blank only adds HfO₂ to HfO₂, which should shift nothing, yet its vacuum step lies 0.26 ± 0.05 V from that of the stack with no layer, for an unknown cause. So the zero of these shifts is unsure by about that much, and those from the blank were mostly more negative than the measured ones. This layer's mean shift is negative from the blank and positive from the stack with no layer, so the calculation doesn't show which way it moves a threshold.", "threshold_shift_of_all_cells_V": {"mean": -0.259, "standard_error": 0.069, "cells": 128, "mean_from_the_stack_with_no_layer": 0.006}, "r2SCAN": {"vacuum_step_hafnia_less_silica_eV": -1.139, "slab_gap_eV": 4.148, "highest_filled_state_shares": {"Si": 0.01, "O": 0.95, "Hf": 0.03, "Dy": 0.02, "B": 0.0}, "lowest_empty_state_shares": {"Si": 0.0, "O": 0.41, "Hf": 0.59, "Dy": 0.0, "B": 0.0}, "threshold_shift_V": -0.128, "largest_force_left_eV_per_angstrom": 0.118, "dopants": {"B": {"effective_coordination_number": 2.99, "oxygen_bond_angstrom": 1.366, "share_of_its_oxygens_on_Si": 0.17, "share_of_its_oxygens_on_Hf": 0.5}, "Dy": {"effective_coordination_number": 5.22, "oxygen_bond_angstrom": 2.261, "share_of_its_oxygens_on_Si": 0.48, "share_of_its_oxygens_on_Hf": 0.52}}, "Si_O_Si_bridges": 42, "oxygens_on_one_Si": 12, "O_O_bonds": 0}, "structure_from_the_learned_potentials": {"cell_angstrom": [10.5, 10.5, 29.0], "elements": "Si O Si O O O O O O Si O O Si O O O Si O O O Si O O O Si O O O O O Si O Si Si Si Si Si Si O O O O O Si Si O O O Si O O Si O Si Si O O Si O Si O O O O Si O O O O O Si O O O O Hf O O O O Hf O O Hf O Hf Hf O O O O O Hf O Hf O Hf O Hf Hf Hf O Hf O Hf O Hf O Hf O O Hf O O Hf O Hf O O O O O O Hf Hf Hf Hf O O O O Hf O O O O O O O O O Hf O O O O Dy O O B O Dy O B O Dy Dy O O Dy Dy O O O", "tags": "11010110011110111000000011111010111100011100100100101001100110111001000112222112122212121111211211121212221122211211221112111221122222221111221211111111111111111111", "positions_angstrom": [[8.502, 2.501, 11.698], [6.206, 10.252, 11.602], [9.562, 9.841, 6.45], [0.618, 5.604, 10.562], [8.583, 8.67, 5.842], [8.756, 0.916, 12.004], [1.924, 3.761, 12.049], [3.155, 3.699, 8.005], [9.185, 4.072, 5.746], [3.932, 6.591, 10.816], [3.594, 10.049, 10.216], [0.01, 7.725, 11.982], [8.043, 8.123, 9.551], [2.905, 9.26, 7.738], [4.106, 7.668, 9.608], [5.47, 3.431, 9.618], [2.984, 8.829, 9.323], [1.441, 1.63, 7.441], [7.373, 2.01, 5.925], [2.531, 6.176, 7.455], [7.741, 3.559, 6.376], [5.068, 5.57, 7.735], [2.299, 7.861, 5.515], [6.284, 1.317, 8.196], [1.63, 3.017, 13.494], [1.237, 3.043, 9.726], [9.504, 7.398, 9.543], [5.304, 5.813, 11.29], [4.079, 9.666, 12.797], [8.574, 0.166, 7.467], [7.842, 10.153, 11.556], [7.752, 3.458, 8.032], [0.739, 0.389, 14.451], [6.73, 2.677, 9.048], [6.704, 6.533, 11.856], [4.521, 0.033, 11.508], [7.122, 0.737, 6.94], [2.515, 6.272, 5.838], [0.587, 4.054, 7.461], [1.253, 1.445, 13.323], [4.291, 1.582, 11.678], [3.332, 5.312, 9.921], [2.121, 0.061, 5.537], [1.067, 1.28, 5.872], [9.639, 8.34, 13.241], [4.037, 5.784, 5.361], [10.129, 0.573, 5.538], [1.547, 8.158, 9.841], [3.575, 5.255, 8.29], [0.416, 9.106, 6.962], [7.809, 3.127, 12.99], [7.108, 8.424, 6.541], [9.357, 7.2, 14.325], [5.492, 5.781, 6.175], [1.964, 9.177, 6.412], [8.31, 9.642, 10.097], [1.954, 10.226, 15.289], [1.657, 3.068, 8.177], [7.347, 8.009, 8.101], [0.742, 4.026, 10.896], [6.989, 7.54, 10.606], [6.373, 9.893, 6.382], [3.052, 6.993, 12.06], [9.882, 3.432, 11.558], [0.333, 7.23, 10.456], [0.985, 2.749, 5.163], [1.237, 5.369, 5.29], [7.708, 2.394, 10.315], [6.233, 7.219, 5.909], [6.572, 4.59, 5.848], [0.334, 4.105, 5.86], [0.181, 9.555, 13.678], [8.247, 9.061, 12.743], [2.296, 8.176, 22.017], [0.533, 3.242, 23.832], [4.045, 7.062, 22.303], [5.79, 5.655, 21.818], [0.05, 5.267, 16.694], [0.59, 1.666, 20.152], [7.549, 0.435, 23.768], [6.85, 1.339, 18.625], [4.041, 3.246, 23.83], [0.539, 0.433, 23.774], [4.038, 1.811, 22.305], [1.441, 10.393, 17.99], [0.545, 7.059, 22.31], [9.274, 6.183, 19.698], [7.536, 3.245, 23.828], [6.597, 0.644, 14.508], [9.005, 7.081, 17.946], [6.016, 7.428, 18.189], [4.159, 0.917, 17.091], [9.287, 4.395, 23.405], [9.56, 2.335, 17.83], [5.23, 8.455, 19.646], [2.283, 0.399, 21.82], [9.583, 3.059, 19.685], [9.744, 9.036, 16.573], [0.334, 7.186, 16.535], [2.287, 4.394, 23.405], [2.264, 0.476, 19.761], [5.788, 2.926, 22.01], [7.784, 8.646, 17.781], [4.037, 5.686, 23.771], [0.535, 1.808, 22.303], [4.051, 8.494, 23.832], [3.236, 9.769, 16.859], [7.48, 7.083, 20.223], [5.79, 4.396, 23.399], [7.544, 8.495, 23.83], [5.795, 8.179, 22.008], [10.13, 0.301, 17.346], [0.54, 7.073, 20.253], [9.288, 5.655, 21.824], [2.139, 5.944, 19.458], [5.771, 3.02, 18.503], [9.298, 9.647, 23.401], [9.298, 8.177, 22.016], [4.021, 6.884, 20.184], [2.922, 3.169, 14.402], [0.359, 4.639, 19.522], [0.549, 8.492, 23.837], [1.805, 7.128, 17.912], [3.706, 2.871, 17.747], [10.489, 3.422, 16.284], [7.54, 1.811, 22.299], [5.798, 9.644, 23.4], [1.807, 2.878, 17.106], [3.572, 1.839, 19.73], [5.792, 0.402, 21.818], [7.536, 5.687, 23.777], [7.544, 7.062, 22.304], [4.041, 0.435, 23.773], [2.286, 2.923, 22.02], [9.293, 0.402, 21.813], [2.281, 5.65, 21.822], [3.574, 9.425, 19.037], [8.136, 4.525, 19.422], [6.272, 9.953, 18.87], [8.647, 10.31, 18.55], [0.539, 5.684, 23.782], [2.296, 9.644, 23.405], [7.846, 1.962, 20.173], [9.287, 2.929, 22.011], [4.136, 8.727, 15.437], [7.971, 5.61, 12.015], [2.528, 8.349, 13.719], [10.25, 1.194, 15.467], [0.435, 3.781, 14.244], [4.209, 3.53, 14.662], [7.029, 9.424, 16.054], [9.113, 5.022, 13.698], [8.543, 3.91, 15.49], [6.989, 0.268, 15.749], [1.524, 7.149, 15.045], [4.423, 3.622, 11.433], [5.877, 5.131, 19.464], [5.087, 3.771, 13.654], [7.313, 1.275, 16.627], [6.787, 2.852, 14.908], [5.837, 9.054, 14.04], [6.212, 7.197, 13.219], [4.688, 3.475, 15.95], [3.62, 4.659, 18.796]]}, "structure_after_r2SCAN": {"cell_angstrom": [10.5, 10.5, 29.0], "elements": "Si O Si O O O O O O Si O O Si O O O Si O O O Si O O O Si O O O O O Si O Si Si Si Si Si Si O O O O O Si Si O O O Si O O Si O Si Si O O Si O Si O O O O Si O O O O O Si O O O O Hf O O O O Hf O O Hf O Hf Hf O O O O O Hf O Hf O Hf O Hf Hf Hf O Hf O Hf O Hf O Hf O O Hf O O Hf O Hf O O O O O O Hf Hf Hf Hf O O O O Hf O O O O O O O O O Hf O O O O Dy O O B O Dy O B O Dy Dy O O Dy Dy O O O", "tags": "11010110011110111000000011111010111100011100100100101001100110111001000112222112122212121111211211121212221122211211221112111221122222221111221211111111111111111111", "positions_angstrom": [[8.508, 2.505, 11.667], [6.236, 10.279, 11.533], [9.562, 9.841, 6.45], [0.628, 5.609, 10.508], [8.583, 8.67, 5.842], [8.791, 0.927, 11.971], [1.917, 3.794, 12.016], [3.155, 3.699, 8.005], [9.185, 4.072, 5.746], [3.956, 6.603, 10.796], [3.62, 10.066, 10.185], [-0.003, 7.726, 11.919], [8.071, 8.127, 9.534], [2.905, 9.26, 7.738], [4.131, 7.68, 9.591], [5.468, 3.422, 9.623], [3.004, 8.836, 9.316], [1.441, 1.63, 7.441], [7.373, 2.01, 5.925], [2.531, 6.176, 7.455], [7.741, 3.559, 6.376], [5.068, 5.57, 7.735], [2.299, 7.861, 5.515], [6.284, 1.317, 8.196], [1.617, 3.024, 13.445], [1.235, 3.034, 9.721], [9.525, 7.396, 9.476], [5.332, 5.824, 11.24], [4.127, 9.643, 12.74], [8.574, 0.166, 7.467], [7.87, 10.167, 11.52], [7.752, 3.458, 8.032], [0.753, 0.393, 14.37], [6.727, 2.676, 9.042], [6.741, 6.507, 11.819], [4.552, 0.046, 11.473], [7.122, 0.737, 6.94], [2.515, 6.272, 5.838], [0.587, 4.054, 7.461], [1.235, 1.46, 13.24], [4.301, 1.589, 11.674], [3.335, 5.326, 9.914], [2.121, 0.061, 5.537], [1.067, 1.28, 5.872], [9.651, 8.344, 13.185], [4.037, 5.784, 5.361], [10.129, 0.573, 5.538], [1.57, 8.159, 9.824], [3.575, 5.255, 8.29], [0.416, 9.106, 6.962], [7.786, 3.123, 12.943], [7.108, 8.424, 6.541], [9.378, 7.194, 14.263], [5.492, 5.781, 6.175], [1.964, 9.177, 6.412], [8.359, 9.645, 10.072], [2.008, 10.269, 15.172], [1.657, 3.068, 8.177], [7.347, 8.009, 8.101], [0.737, 4.041, 10.868], [7.035, 7.564, 10.615], [6.373, 9.893, 6.382], [3.08, 6.992, 12.043], [9.88, 3.446, 11.533], [0.343, 7.233, 10.404], [0.985, 2.749, 5.163], [1.237, 5.369, 5.29], [7.721, 2.377, 10.286], [6.233, 7.219, 5.909], [6.572, 4.59, 5.848], [0.334, 4.105, 5.86], [0.21, 9.544, 13.613], [8.254, 9.076, 12.716], [2.168, 8.082, 21.916], [0.405, 3.149, 23.731], [3.917, 6.968, 22.203], [5.663, 5.562, 21.717], [-0.059, 5.266, 16.583], [0.472, 1.569, 20.049], [7.421, 0.342, 23.668], [6.709, 1.265, 18.521], [3.913, 3.153, 23.73], [0.412, 0.34, 23.674], [3.911, 1.718, 22.205], [1.397, 10.361, 17.847], [0.417, 6.966, 22.21], [9.155, 6.103, 19.592], [7.409, 3.151, 23.727], [6.596, 0.636, 14.404], [8.933, 7.07, 17.878], [5.914, 7.363, 18.079], [4.213, 0.887, 17.029], [9.159, 4.301, 23.304], [9.508, 2.298, 17.74], [5.159, 8.355, 19.568], [2.155, 0.305, 21.719], [9.459, 2.976, 19.603], [9.684, 9.015, 16.492], [0.278, 7.175, 16.467], [2.159, 4.3, 23.304], [2.156, 0.378, 19.664], [5.661, 2.833, 21.909], [7.688, 8.614, 17.696], [3.91, 5.592, 23.671], [0.407, 1.715, 22.202], [3.923, 8.401, 23.731], [3.239, 9.77, 16.774], [7.341, 7.003, 20.123], [5.662, 4.302, 23.298], [7.417, 8.401, 23.729], [5.668, 8.085, 21.908], [10.058, 0.272, 17.267], [0.414, 6.991, 20.161], [9.16, 5.561, 21.724], [2.029, 5.857, 19.391], [5.679, 2.987, 18.441], [9.17, 9.554, 23.3], [9.17, 8.083, 21.916], [3.904, 6.818, 20.086], [2.924, 3.149, 14.323], [0.24, 4.554, 19.428], [0.422, 8.398, 23.737], [1.713, 7.045, 17.869], [3.653, 2.836, 17.67], [10.435, 3.407, 16.229], [7.412, 1.717, 22.198], [5.67, 9.55, 23.3], [1.764, 2.868, 16.996], [3.451, 1.751, 19.622], [5.664, 0.308, 21.717], [7.408, 5.594, 23.676], [7.417, 6.968, 22.204], [3.914, 0.342, 23.673], [2.158, 2.829, 21.919], [9.166, 0.308, 21.713], [2.153, 5.557, 21.721], [3.509, 9.369, 18.929], [8.022, 4.453, 19.314], [6.183, 9.862, 18.796], [8.531, 10.291, 18.433], [0.411, 5.59, 23.681], [2.168, 9.551, 23.305], [7.706, 1.884, 20.064], [9.159, 2.836, 21.911], [4.13, 8.708, 15.355], [7.993, 5.555, 11.924], [2.543, 8.357, 13.686], [10.246, 1.159, 15.396], [0.42, 3.779, 14.2], [4.194, 3.548, 14.606], [6.979, 9.427, 15.975], [9.094, 5.02, 13.664], [8.497, 3.884, 15.419], [6.954, 0.273, 15.655], [1.538, 7.186, 15.04], [4.402, 3.637, 11.429], [5.776, 5.081, 19.371], [5.075, 3.834, 13.61], [7.244, 1.279, 16.544], [6.741, 2.845, 14.845], [5.855, 9.018, 13.976], [6.284, 7.128, 13.216], [4.659, 3.467, 15.894], [3.524, 4.588, 18.731]]}, "notes_on_the_results": {"known_limit": "Where our DFT code holds a lanthanide's 4f shell in the core, it uses pslibrary's PAW files with an added f projector. That projector was set by agreement with VASP, so a repeat in VASP isn't wholly independent. "}, "run_times": ["melt and quench of 2 cells with the learned potential PET-MAD, 64 runs (164 atoms): 3,274 to 5,510 s each on 4 vCPUs (AMD EPYC).", "r²SCAN relaxation in our DFT code, 128 runs (164 atoms): 138 to 979 s each on 16 vCPUs (AMD EPYC, Intel Xeon).", "HSE06 single point in our DFT code, 4 runs (164 atoms): 504 to 807 s each on 16 vCPUs (AMD EPYC)."]}